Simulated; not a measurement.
{"formula": "SrHg2CdF8", "space_group": "I-4m2", "property": "electric field gradients and quadrupole couplings", "method": {"name": "r²SCAN", "program": "dft", "known_error": "These runs use's own PAW data, which differ from the ground state's."}, "notes": ["The gradients are for atoms at rest. Vzz is the tensor's principal value of largest size. A coupling is the size of eQVzz/h, for the isotope's tabulated quadrupole moment Q (Stone, IAEA, INDC(NDS)-0833, 2021). A site's number counts its element's sites in the structure's order.", "Spin–orbit coupling is left out, which can move the gradients at and beside Hg. In our tests it moved some heavy elements' by next to nothing, and Bi's in Bi₂Se₃ by over half.", "The remaining notes are on the crystal's structure and ground state.", "The gap of a halide in r²SCAN is typically 25 to 35% too narrow, by our tests.", "With spin–orbit coupling a gap in r²SCAN is usually too narrow, so it needn't be nearer the real one than the gap without."], "values": {"sites": {"Sr": {"Vzz_1e21_V_per_m2": -0.66, "asymmetry": 0.0, "isotope": "87Sr", "quadrupole_coupling_size_MHz": 4.84, "highest_NQR_line_MHz": 0.807}, "Hg1": {"Vzz_1e21_V_per_m2": -2.95, "asymmetry": 0.0, "Vzz_axis": "along c", "isotope": "201Hg", "quadrupole_coupling_size_MHz": 27.6, "highest_NQR_line_MHz": 13.8}, "Hg2": {"Vzz_1e21_V_per_m2": 2.76, "asymmetry": 0.0, "Vzz_axis": "along c", "isotope": "201Hg", "quadrupole_coupling_size_MHz": 25.8, "highest_NQR_line_MHz": 12.9}, "Cd": {"Vzz_1e21_V_per_m2": 0.58, "asymmetry": 0.0}, "F": {"Vzz_1e21_V_per_m2": -3.9, "asymmetry": 0.19}}}, "structure": {"cell": {"a": 5.567, "c": 11.148}, "sites": [["Sr", "2a", 0, 0, 0], ["Hg", "2b", 0, 0, 0.5], ["Hg", "2c", 0, 0.5, 0.25], ["Cd", "2d", 0, 0.5, 0.75], ["F", "16j", 0.2415, 0.25, 0.629]], "relaxed_in": "r²SCAN", "starting_structure": "a calculated one from the Alexandria database"}, "ground_state": {"method": "r²SCAN", "program": "dft", "energy_above_hull_meV_per_atom": 11, "magnetic_order": "none"}, "notes_on_the_results": {"notes": ["We haven't compared a gradient at Hg1 and Hg2 with measurement, so the known error doesn't cover it."]}, "run_times": {"this_property": ["r²SCAN single point with electric field gradients (12 atoms, 245 k-points): 26 s on 4 vCPUs (Intel Xeon)."]}}